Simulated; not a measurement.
{"formula": "La2FeIr4Ge3", "space_group": "P-4m2", "property": "electric field gradients and quadrupole couplings", "method": {"name": "r²SCAN", "program": "dft", "known_error": "These runs use the DFT code's usual PAW data, as the ground state did."}, "notes": ["The gradients are for atoms at rest. Vzz is the tensor's principal value of largest size. A coupling is the size of eQVzz/h, for the isotope's tabulated quadrupole moment Q (Stone, IAEA, INDC(NDS)-0833, 2021). A site's number counts its element's sites in the structure's order.", "Spin–orbit coupling is left out, which can move the gradients at and beside Ir. In our tests it moved some heavy elements' by next to nothing, and Bi's in Bi₂Se₃ by over half.", "The gradients are those of the magnetic state, whose order, uneven filling of the orbitals or slight distortion can give a site a gradient or an asymmetry that the structure's symmetry forbids. Where it makes a site's atoms differ, the largest is given. An NQR line leaves out the hyperfine field of that order, which would split it.", "The remaining notes are on the crystal's structure and ground state.", "r²SCAN puts the magnetic metals Cr, Fe and Co too low in energy beside many of their compounds, so one that has been made can seem unstable, most of all where that element is among its competing phases.", "r²SCAN can give a metal moments that are too large, or that the real one lacks, and can choose the wrong order."], "caution": "Some of these results are doubtful; see the notes after them.", "structure": {"cell": {"a": 4.238, "c": 10.297}, "sites": [["La", "2g", 0, 0.5, 0.2477], ["Fe", "1a", 0, 0, 0], ["Ir", "1c", 0.5, 0.5, 0.5], ["Ir", "1d", 0, 0, 0.5], ["Ir", "2g", 0, 0.5, 0.8714], ["Ge", "1b", 0.5, 0.5, 0], ["Ge", "2g", 0, 0.5, 0.6294]], "relaxed_in": "r²SCAN", "starting_structure": "a calculated one from the Alexandria database"}, "values": {"sites": {"La": {"Vzz_1e21_V_per_m2": 3.69, "asymmetry": 0.22, "isotope": "139La", "quadrupole_coupling_size_MHz": 18.4, "highest_NQR_line_MHz": 3.92}, "Fe": {"Vzz_1e21_V_per_m2": 1.48, "asymmetry": 0.0}, "Ir1": {"Vzz_1e21_V_per_m2": 9.65, "asymmetry": 0.0, "Vzz_axis": "along c", "isotope": "191Ir", "quadrupole_coupling_size_MHz": 190, "highest_NQR_line_MHz": 95.2}, "Ir2": {"Vzz_1e21_V_per_m2": 9.21, "asymmetry": 0.0, "Vzz_axis": "along c", "isotope": "191Ir", "quadrupole_coupling_size_MHz": 182, "highest_NQR_line_MHz": 90.9}, "Ir3": {"Vzz_1e21_V_per_m2": 18.3, "asymmetry": 0.02, "Vzz_axis": "at right angles to c", "isotope": "191Ir", "quadrupole_coupling_size_MHz": 361, "highest_NQR_line_MHz": 180}, "Ge1": {"Vzz_1e21_V_per_m2": -3.23, "asymmetry": 0.0, "isotope": "73Ge", "quadrupole_coupling_size_MHz": 15.3, "highest_NQR_line_MHz": 2.55}, "Ge2": {"Vzz_1e21_V_per_m2": -4.74, "asymmetry": 0.18, "isotope": "73Ge", "quadrupole_coupling_size_MHz": 22.5, "highest_NQR_line_MHz": 3.74}}}, "ground_state": {"method": "r²SCAN", "program": "dft", "energy_above_hull_meV_per_atom": 10, "magnetic_order": "antiferromagnetic"}, "notes_on_the_results": {"notes": ["By Löwdin's projections in the DFT code, Ir1's d orbitals hold 8.07 electrons, and dxy + dx²−y² − (dxz + dyz)/2 − dz² is −0.18, with z along the axis of Vzz; Ir2's d orbitals hold 8.08 electrons, and dxy + dx²−y² − (dxz + dyz)/2 − dz² is −0.19, with z along the axis of Vzz; Ir3's d orbitals hold 8.13 electrons, and dxy + dx²−y² − (dxz + dyz)/2 − dz² is −0.02, with z along the axis of Vzz. These counts move charge from anions to cations, so they compare only between sites with like neighbours, and to about 0.03 electron. A positive imbalance makes Vzz more positive, but uneven p orbitals, which aren't counted, often outweigh it.", "The gradient at Ir1, Ir2 and Ir3 is less sure than the known error says.", "At La, Fe, Ge1 and Ge2, a coarser mesh of k-points may change the gradient by up to a quarter, or by 0.04 × 10²¹ V/m² where it is small."]}, "run_times": {"this_property": ["r²SCAN single point with electric field gradients (20 atoms, 512 k-points, spin-polarised): 5.2 min on 16 vCPUs (Intel Xeon).", "r²SCAN single point with electric field gradients on a coarser k-mesh as a check (20 atoms, 243 k-points, spin-polarised): 3.4 min on 4 vCPUs (Intel Xeon).", "r²SCAN single point (20 atoms, 243 k-points, spin-polarised): 93 s on 16 vCPUs (AMD EPYC).", "Together these used 2.0 vCPU-hours."]}}